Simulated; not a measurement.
{"formula": "Fr2VCl6", "space_group": "I4/mmm", "property": "electric field gradients and quadrupole couplings", "method": {"name": "r²SCAN+U+rVV10 (U = 1 eV on V)", "program": "dft", "known_error": "In our tests on 74 crystals, none a known magnet or with a U, 83 quadrupole couplings lay typically 10% from the measured ones, but small ones can be far off, and in four salts with nearly degenerate d orbitals Fe's Mössbauer splittings were mostly 1.6 to 3 times too large."}, "notes": ["The gradients are for atoms at rest. Vzz is the tensor's principal value of largest size. A coupling is the size of eQVzz/h, for the isotope's tabulated quadrupole moment Q (Stone, IAEA, INDC(NDS)-0833, 2021). A site's number counts its element's sites in the structure's order.", "We haven't compared a gradient at Fr with measurement, so the known error doesn't cover it.", "The gradients are those of the magnetic state, whose order, uneven filling of the orbitals or slight distortion can give a site a gradient or an asymmetry that the structure's symmetry forbids. Where it makes a site's atoms differ, the largest is given. An NQR line leaves out the hyperfine field of that order, which would split it.", "The values leave out spin–orbit coupling.", "The remaining notes are on the crystal's structure and ground state.", "Nearly all the compounds of Fr from which the hull is built are copies of like elements' compounds, so a missing competing phase is likelier than usual.", "In our tests on five chlorides and bromides, the gap in r²SCAN with a U was up to 1.5 eV too narrow.", "r²SCAN+U+rVV10 can choose the wrong magnetic order, or give one to a crystal that really has none.", "A U can give moments to a compound with one d electron that really has none, as it does the metal SrVO₃, and VO₂, whose ions really pair.", "With a U, an order of the d orbitals can distort a crystal far more than it really does."], "caution": "The crystal's structure or ground state is in some doubt; see the notes after the results.", "values": {"sites": {"Fr": {"Vzz_1e21_V_per_m2": -3.32, "asymmetry": 0.39}, "V": {"Vzz_1e21_V_per_m2": 9.78, "asymmetry": 0.07, "isotope": "51V", "quadrupole_coupling_size_MHz": 12.3, "highest_NQR_line_MHz": 2.63}, "Cl1": {"Vzz_1e21_V_per_m2": 11.4, "asymmetry": 0.4, "Vzz_axis": "along c (towards a neighbouring V)", "isotope": "35Cl", "quadrupole_coupling_size_MHz": 22.6, "highest_NQR_line_MHz": 11.6}, "Cl2": {"Vzz_1e21_V_per_m2": 11.1, "asymmetry": 0.19, "Vzz_axis": "at right angles to c (towards a neighbouring V)", "isotope": "35Cl", "quadrupole_coupling_size_MHz": 21.9, "highest_NQR_line_MHz": 11.0}}}, "structure": {"cell": {"a": 7.224, "c": 10.401}, "sites": [["Fr", "4d", 0, 0.5, 0.25], ["V", "2a", 0, 0, 0], ["Cl", "4e", 0, 0, 0.2252], ["Cl", "8h", 0.2268, 0.2268, 0]], "relaxed_in": "r²SCAN+U+rVV10 (U = 1 eV on V)", "starting_structure": "a guess, made by putting other elements into another crystal's structure, with its cell estimated from like compounds, by learned potentials and a fit to DFT's volumes"}, "ground_state": {"method": "r²SCAN+U+rVV10", "program": "dft", "energy_above_hull_meV_per_atom": 0, "magnetic_order": "ferromagnetic", "kind_of_order_is_decided_in_this_method": false}, "notes_on_the_results": {"notes": ["By Löwdin's projections, Cl1's p orbital along the axis of Vzz holds 1.71 electrons, and the two across it 1.91 each on average; Cl2's p orbital along the axis of Vzz holds 1.70 electrons, and the two across it 1.90 each on average. These counts move charge from anions to cations, so they compare only between sites with like neighbours, and to about 0.03 electron. In our tests such counts followed large changes of a gradient, but not always those of about 10%.", "The remaining notes are on the crystal's structure and ground state.", "The crystal's relaxation began in space group Fm-3m with 9 atoms in the primitive cell, and didn't keep that symmetry.", "The magnetic order is undecided, since the lowest states are too close to rank with confidence. The spins lie 7.2 Å or more apart and hardly couple, so they would be paramagnetic at all but the lowest temperatures.", "The gap depends on the order: in r²SCAN+U+rVV10 and on the same k-points, another state, with opposed spins and no net moment, has a gap that is 0.20 eV wider.", "The electrons with a U may settle in several states, and this is the lowest that a search found in this cell."]}, "run_times": {"this_property": ["r²SCAN+U+rVV10 single point with electric field gradients (9 atoms, 144 k-points, spin-polarised): 21 s on 16 vCPUs (Intel Xeon).", "r²SCAN+U+rVV10 single point (9 atoms, 144 k-points, spin-polarised): 22 s on 16 vCPUs (Intel Xeon).", "Together these used 11 vCPU-minutes."]}}